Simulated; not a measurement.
{"formula": "K2TlCeBr6", "space_group": "P2_1/c", "property": "electric field gradients and quadrupole couplings", "method": {"name": "r²SCAN+U (U = 1 eV on Ce)", "program": "dft", "known_error": "In our tests on 74 crystals, none a known magnet or with a U, 83 quadrupole couplings lay typically 10% from the measured ones, but small ones can be far off, and in four salts with nearly degenerate d orbitals Fe's Mössbauer splittings were mostly 1.6 to 3 times too large."}, "notes": ["The gradients are for atoms at rest. Vzz is the tensor's principal value of largest size. A coupling is the size of eQVzz/h, for the isotope's tabulated quadrupole moment Q (Stone, IAEA, INDC(NDS)-0833, 2021). A site's number counts its element's sites in the structure's order.", "Spin–orbit coupling is left out, which can move the gradients at and beside Tl and Ce. In our tests it moved some heavy elements' by next to nothing, and Bi's in Bi₂Se₃ by over half.", "We haven't compared a gradient at Tl with measurement, so the known error doesn't cover it.", "The gradients are those of the magnetic state, whose order, uneven filling of the orbitals or slight distortion can give a site a gradient or an asymmetry that the structure's symmetry forbids. Where it makes a site's atoms differ, the largest is given. An NQR line leaves out the hyperfine field of that order, which would split it.", "The remaining notes are on the crystal's structure and ground state.", "In our tests on UO₂, CeO₂ and CeF₃, the gap in r²SCAN+U was about 1 to 3 eV too narrow (against the measured gaps in Chen and Kaltsoyannis, J. Phys. Chem. C 126, 11426, 2022; Lukens et al., Chemical Science, 2023; and Itoh et al., Journal of Luminescence, 2009).", "r²SCAN+U can choose the wrong magnetic order, or give one to a crystal that really has none."], "caution": "The crystal's structure or ground state is in some doubt; see the notes after the results.", "structure": {"cell": {"a": 7.81, "b": 8.558, "c": 13.391, "beta": 122.42}, "sites": [["K", "4e", 0.2027, 0.0899, 0.7401], ["Tl", "2a", 0, 0, 0], ["Ce", "2d", 0.5, 0, 0.5], ["Br", "4e", 0.1354, 0.1723, 0.4401], ["Br", "4e", 0.2575, 0.7127, 0.4175], ["Br", "4e", 0.4125, 0.0655, 0.263]], "relaxed_in": "r²SCAN+U (U = 1 eV on Ce)", "starting_structure": "a calculated one from the Alexandria database"}, "values": {"sites": {"K": {"Vzz_1e21_V_per_m2": 0.97, "asymmetry": 0.77, "isotope": "39K", "quadrupole_coupling_size_MHz": 1.41, "highest_NQR_line_MHz": 0.77}, "Tl": {"Vzz_1e21_V_per_m2": -3.36, "asymmetry": 0.52}, "Ce": {"Vzz_1e21_V_per_m2": null}, "Br1": {"Vzz_1e21_V_per_m2": 6.43, "asymmetry": 0.27, "Vzz_axis": "at 18° to its shortest bond (to Ce)", "isotope": "79Br", "quadrupole_coupling_size_MHz": 48.0, "highest_NQR_line_MHz": 24.3}, "Br2": {"Vzz_1e21_V_per_m2": 8.1, "asymmetry": 0.3, "Vzz_axis": "towards a neighbouring Ce", "isotope": "79Br", "quadrupole_coupling_size_MHz": 60.4, "highest_NQR_line_MHz": 30.7}, "Br3": {"Vzz_1e21_V_per_m2": 5.98, "asymmetry": 0.71, "Vzz_axis": "at 17° to its shortest bond (to Ce)", "isotope": "79Br", "quadrupole_coupling_size_MHz": 44.6, "highest_NQR_line_MHz": 24.1}}}, "ground_state": {"method": "r²SCAN+U", "program": "dft", "energy_above_hull_meV_per_atom": 26, "magnetic_order": "ferromagnetic", "kind_of_order_is_decided_in_this_method": false}, "notes_on_the_results": {"notes": ["In 10²¹ V/m², Vzz comes out as +1.49 (asymmetry 0.73) at Ce. That isn't given as a value, since the f shell may be partly filled, and this calculation can't be relied on for which of its orbitals are filled.", "By Löwdin's projections, Br1's p orbital along the axis of Vzz holds 1.75 electrons, and the two across it 1.88 each on average; Br2's p orbital along the axis of Vzz holds 1.76 electrons, and the two across it 1.89 each on average; Br3's p orbital along the axis of Vzz holds 1.77 electrons, and the two across it 1.88 each on average. These counts move charge from anions to cations, so they compare only between sites with like neighbours, and to about 0.03 electron. In our tests an imbalance of under 0.2 electron followed the gradient poorly.", "The remaining notes are on the crystal's structure and ground state.", "The magnetic order is undecided, since the lowest states are too close to rank with confidence. The spins lie 7.8 Å or more apart and hardly couple, so they would be paramagnetic at all but the lowest temperatures.", "The electrons with a U may settle in several states, and this is the lowest that a search found in this cell."]}, "run_times": {"this_property": ["r²SCAN+U single point with electric field gradients (20 atoms, 60 k-points, spin-polarised): 2.2 min on 16 vCPUs (Intel Xeon).", "r²SCAN+U single point (20 atoms, 60 k-points, spin-polarised): 86 s on 16 vCPUs (Intel Xeon).", "Together these used 58 vCPU-minutes."]}}